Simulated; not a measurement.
{"formula": "Mg2Au3Zn4", "space_group": "C2/m", "property": "orbital make-up of the electronic states", "method": {"name": "r²SCAN, with Löwdin's projections of the states", "program": "our DFT code", "known_error": "In our tests on 61 crystals, our DFT code and VASP agreed within 0.05 eV on a centre and 1 point on a share nine times in ten, but another choice of orbitals often changes a share by 10 to 60% of itself, and typically moves a centre by 0.1 eV, or by 0.3 for an early metal's d and 0.7 for a metal's p."}, "notes": ["Our DFT code projects the states on free atoms' orbitals, made orthogonal by Löwdin's method, and our own script averages over energy, so counts and shares are approximate.", "A shell's centre is the mean energy of the middle 80% of its filled states, over all its element's atoms, and its marks are the means around their 10% and 90% points. Its count includes its share of the bonds, so a formally empty shell has one too.", "In our tests against measurement (in arXiv:1505.05245 and arXiv:2007.11150), r²SCAN put the d states of Zn and Cd 1.6 to 3.2 eV too high.", "Energies are from the Fermi level, and states are counted down to −12 eV, or −17 for Zn 3d. A shell may have gaps between its marks, so its centre is a mean and needn't be a level. Weight in a distant band can pull a mark far out, and the centre too.", "Densities of states are of both spins, and are converged to about 5%, except beside narrow peaks and in dips. Those at the Fermi level are averaged over about 0.1 eV, so beside a steep edge they take in its tail.", "These states are calculated without spin–orbit coupling, which would split Au 5d."], "caution": "Some of these results are doubtful; see the notes after them.", "structure": {"cell": {"a": 8.837, "b": 3.996, "c": 8.454, "beta": 106.57}, "sites": [["Mg", "4i", 0.34, 0, 0.773], ["Au", "2a", 0, 0, 0], ["Au", "4i", 0.3274, 0, 0.4218], ["Zn", "4i", 0.0002, 0, 0.6579], ["Zn", "4i", 0.3293, 0, 0.1044]], "relaxed_in": "r²SCAN", "starting_structure": "a calculated one from the Alexandria database"}, "values": {"filled_shells": {"Au 5d": {"electrons_per_atom": 9.8, "centre_eV": -5.41, "lower_mark_eV": -7.0, "upper_mark_eV": -4.1}, "Zn 3d": {"electrons_per_atom": 10.0, "centre_eV": -7.99, "lower_mark_eV": -8.3, "upper_mark_eV": -7.3}}, "states_at_the_fermi_level_per_eV_per_atom": 0.2, "mean_states_per_eV_per_atom_in_ranges_from_the_fermi_level": {"−1.5 to 0 eV": 0.25, "−0.3 to 0 eV": 0.21, "0 to 0.3 eV": 0.19, "0 to 1.5 eV": 0.27}, "shares_at_the_fermi_level_percent": {"Au 5d": 6, "Zn 3d": 1, "the rest": 93}, "states_at_the_fermi_level_per_eV_per_atom_of_its_element": {"Au 5d": 0.036, "Zn 3d": 0.004}}, "ground_state": {"method": "r²SCAN", "program": "our DFT code", "energy_above_hull_meV_per_atom": 62, "magnetic_order": "none"}, "notes_on_the_results": {"notes": ["Within 1.5 eV of the Fermi level the density of states, per eV and atom and averaged over about 0.1 eV, is highest (0.33) at +1.20 eV. Within 1.5 eV of the Fermi level it is lowest (0.19) at +0.15 eV.", "The rest of the states lies in shells that aren't named, such as most elements' outer s, or in no orbital, as between the atoms. At the Fermi level it is so large that the named shells are a poor description. Most metals' empty p shells aren't projected on, so their neighbours' counts and shares take in part of that weight."]}, "run_times": {"this_property": ["Our DFT code, r²SCAN single point with density of states (9 atoms, 500 k-points, 2,592-point k-mesh for the density of states): 39 s on 16 vCPUs (AMD EPYC)."]}}